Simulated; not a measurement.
{"formula": "La2Pd5Cu5", "space_group": "Pmmm", "property": "optical response and colour of a metal", "method": {"name": "r²SCAN", "program": "dft", "known_error": "In our tests on 21 metals, its reflectance near 633 nm missed the measured one by 4 percentage points in the median, but by 19 to 28 in copper, TiN and AuAl₂, and in an earlier test by 38 in VN."}, "notes": ["The spectrum is that of independent particles, without local fields or spin–orbit coupling. The free electrons' damping isn't calculated, but taken as 0.1 eV. The transitions between bands are smeared by 0.1 eV, and their lifetimes, which would smooth peaks and dips, are left out.", "A reflectance is a flat surface's at normal incidence, and the colour is that of its mirror reflection in daylight. They and ε are means over polarisations. The film is free-standing and has that mean ε, and the sunlight is AM1.5G. The sphere is far smaller than the wavelength, and a value for a range is a mean over photon energy.", "r²SCAN puts the filled d bands of Cu too high, so any transitions from them begin too low, in a true metal by some tenths of an eV. r²SCAN misplaces the f levels of La, so the transitions from or to them are unreliable.", "The lowest plasmon is taken as the first energy at which ε₁ rises through zero with an ε₂ under 2, or under 5 if that zero is sharp. The strongest peak of energy loss can lie far higher. Over 8 eV ε₁ often grazes zero, so the plasmon can be many eV wide, and another zero could have counted. Its energy hasn't been tested against measurement."], "structure": {"cell": {"a": 4.074, "b": 5.472, "c": 9.086}, "sites": [["La", "1a", 0, 0, 0], ["La", "1g", 0, 0.5, 0.5], ["Pd", "1d", 0.5, 0, 0.5], ["Pd", "4v", 0.5, 0.2503, 0.241], ["Cu", "1f", 0.5, 0.5, 0], ["Cu", "2q", 0, 0, 0.3325], ["Cu", "2r", 0, 0.5, 0.1524]], "relaxed_in": "r²SCAN", "starting_structure": "a guess, made by putting other elements into a known structure and scaling its cell"}, "values": {"unscreened_plasma_energy_of_free_electrons_eV": 4.3, "least_unscreened_plasma_energy_over_polarisations_eV": 3.24, "polarisation_of_plasmon_and_onset": "along a", "lowest_plasmon_eV": 8.48, "interband_onset_eV": null, "reflectance_percent": {"450 nm": 57, "550 nm": 61, "633 nm": 60, "650 nm": 60}, "permittivity_at_633_nm": {"ε1": -3.3, "ε2": 24}, "interband_ε2": {"0.5 eV": 31, "0.75 eV": 36, "1 eV": 27, "1.25 eV": 26, "1.5 eV": 28, "2 eV": 23, "3 eV": 12, "5 eV": 6.0}, "plasmonic_quality_−ε1/ε2_at_633_nm": 0.14, "colour_CIELAB": {"L*": 82, "a*": -2, "b*": 3, "C*": 3}, "sunlight_absorbed_by_an_opaque_piece_percent": 40, "daylight_through_a_10_nm_film_percent": 21, "width_of_hyperbolic_range_eV": 0.0, "absorption_of_a_small_sphere_in_water_um2_per_um3": {"400 to 700 nm": 17, "700 to 1350 nm": 4.3}, "mean_interband_ε2_from_800_to_2500_nm": 29}, "ground_state": {"method": "r²SCAN", "program": "dft", "energy_above_hull_meV_per_atom": 7, "magnetic_order": "none"}, "notes_on_the_results": {"notes": ["The free electrons' plasma energy is 4.30 eV (5.7 along a, 3.2 along b and 3.4 along c). The plasmon is given for light polarised along a, where the crystal conducts best. That polarisation's ε₁ first rises through zero at 3.90 eV, but with an ε₂ of 7.4 that is too damped to count as a plasmon. The lowest zero that is sharp, or has little loss, is the plasmon at 8.48 eV.", "For light polarised along a, the ε₂ of the transitions between bands is already over 1 at 0.3 eV, the lowest energy that is looked at, so no onset is given. A clear window, in which it stays under 1 just above the plasmon, is looked for only where the plasmon lies under 5 eV.", "At 633 nm, depending on the polarisation, it reflects 64% along a, 59% along b and 57% along c, a contrast of 6 points by the unrounded values.", "The absorption of a small sphere of it in water has no strong, clear peak between 0.5 and 5 eV, but rises to 88 μm² per μm³ by 5 eV. The sphere's plasmon needs ε₁ near −3.5 and a small ε₂.", "From 0.61 eV to 1.95 eV, ε₁ is negative for one polarisation and positive for another, and that is the widest of several such stretches. But to count as hyperbolic it has to be larger in size than ε₂ in both, and no such range is 0.05 eV wide. Within that stretch it comes nearest at 1.13 eV, where ε is −18 + 33i along a, 12 + 22i along b and 10 + 25i along c."]}, "run_times": {"this_property": ["r²SCAN single point with independent-particle optics (12 atoms, 288 k-points, 144-point k-mesh for the optics, 216 bands, k·p interpolation between the k-points): 5.6 min on 4 vCPUs (Intel Xeon)."]}}